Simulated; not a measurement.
{"formula": "K2LaBiS4", "space_group": "P2/m", "property": "orbital make-up of the electronic states", "method": {"name": "r²SCAN+rVV10, with Löwdin's projections of the states", "program": "our DFT code", "known_error": "In our tests on 61 crystals, our DFT code and VASP agreed within 0.05 eV on a centre and 1 point on a share nine times in ten, but another choice of orbitals often changes a share by 10 to 60% of itself, and typically moves a centre by 0.1 eV, or by 0.3 for an early metal's d and 0.7 for a metal's p."}, "notes": ["Our DFT code projects the states on free atoms' orbitals, made orthogonal by Löwdin's method, and our own script averages over energy, so counts and shares are approximate.", "A shell's centre is the mean energy of the middle 80% of its filled states, over all its element's atoms, and its marks are the means around their 10% and 90% points. Its count includes its share of the bonds, so a formally empty shell has one too.", "Energies are from the valence-band top, and states are counted down to −12 eV, or −17 for K 3p, La 5d, Bi 6s, Bi 6p and S 3p. A shell may have gaps between its marks, so its centre is a mean and needn't be a level. Weight in a distant band can pull a mark far out, and the centre too.", "The shares of the highest filled and the lowest empty state are means over any states that are degenerate with them. Those within 0.3 eV can differ, since a flatter band nearby can outweigh that state.", "The rest of the states lies in shells that aren't named, such as most elements' outer s, or in no orbital, as between the atoms. Most metals' empty p shells aren't projected on, so their neighbours' counts and shares take in part of that weight.", "The d shell of La is wide enough to take in part of the neighbours' states, so its weight in the filled states can be too high.", "The f shell of La is empty in the free atom, so its count is mixed in from other states, and its weight in the filled states depends much on the projection.", "r²SCAN puts the empty f levels of La too low, so their share of the lowest empty states can be too high.", "These states are calculated without spin–orbit coupling, which would split Bi 6p.", "The remaining notes are on the crystal's structure and ground state.", "Without spin–orbit coupling, the gap in r²SCAN+rVV10 of a compound of Pb, Bi or Po can be far wider than the real one, as it is in PbTe and Bi₂Te₃.", "With spin–orbit coupling a gap in r²SCAN+rVV10 is usually too narrow, so it needn't be nearer the real one than the gap without."], "values": {"filled_shells": {"K 3p": {"electrons_per_atom": 6.0, "centre_eV": -12.78, "lower_mark_eV": -13.0, "upper_mark_eV": -12.4}, "La 5d": {"electrons_per_atom": 1.7, "centre_eV": null, "lower_mark_eV": null, "upper_mark_eV": -0.8}, "La 4f": {"electrons_per_atom": 0.2, "centre_eV": -0.87, "lower_mark_eV": -4.1, "upper_mark_eV": -0.4}, "Bi 6s": {"electrons_per_atom": 2.0, "centre_eV": -9.4, "lower_mark_eV": -12.4, "upper_mark_eV": -2.5}, "Bi 6p": {"electrons_per_atom": 2.1, "centre_eV": null, "lower_mark_eV": null, "upper_mark_eV": -2.1}, "S 3p": {"electrons_per_atom": 4.9, "centre_eV": -1.37, "lower_mark_eV": -3.0, "upper_mark_eV": -0.5}}, "shares_within_0.3_eV_of_the_valence_band_top_percent": {"S 3p": 79, "Bi 6s": 12, "La 5d": 5, "La 4f": 1, "the rest": 2}, "shares_within_0.3_eV_of_the_conduction_band_bottom_percent": {"Bi 6p": 58, "S 3p": 17, "La 4f": 4, "La 5d": 1, "the rest": 20}, "shares_of_the_highest_filled_state_percent": {"S 3p": 83, "Bi 6s": 13, "La 4f": 2, "the rest": 2}, "shares_of_the_lowest_empty_state_percent": {"Bi 6p": 58, "S 3p": 14, "La 4f": 5, "the rest": 23}}, "structure": {"cell": {"a": 7.253, "b": 4.194, "c": 7.68, "beta": 108.34}, "sites": [["K", "1a", 0, 0, 0], ["K", "1e", 0.5, 0.5, 0], ["La", "1f", 0, 0.5, 0.5], ["Bi", "1g", 0.5, 0, 0.5], ["S", "2m", 0.2419, 0, 0.7133], ["S", "2n", 0.2661, 0.5, 0.2868]], "relaxed_in": "r²SCAN+rVV10", "starting_structure": "a calculated one from the Alexandria database"}, "ground_state": {"method": "r²SCAN+rVV10", "program": "our DFT code", "energy_above_hull_meV_per_atom": 0, "magnetic_order": "none"}, "notes_on_the_results": {"notes": ["Part of La 5d lies far down, among the s bands, which pull its lower mark down to −11.3 eV, and can pull its centre too, which comes out at −2.92 eV, so neither is given as a value.", "Part of Bi 6p lies far down, among the s bands, which pull its lower mark down to −10.8 eV, and can pull its centre too, which comes out at −3.60 eV, so neither is given as a value.", "The highest energy at which K 3p holds most of the states is −12.43 eV, with no empty range between that and the next filled states."]}, "run_times": {"this_property": ["Our DFT code, r²SCAN+rVV10 single point with density of states (8 atoms, 96 k-points, 832-point k-mesh for the density of states): 29 s on 16 vCPUs (Intel Xeon)."]}}